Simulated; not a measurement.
{"formula": "BaZr2N3", "space_group": "Immm", "property": "orbital make-up of the electronic states", "method": {"name": "r²SCAN, with Löwdin's projections of the states", "program": "our DFT code", "known_error": "In our tests on 61 crystals, our DFT code and VASP agreed within 0.05 eV on a centre and 1 point on a share nine times in ten, but another choice of orbitals often changes a share by 10 to 60% of itself, and typically moves a centre by 0.1 eV, or by 0.3 for an early metal's d and 0.7 for a metal's p."}, "notes": ["Our DFT code projects the states on free atoms' orbitals, made orthogonal by Löwdin's method, and our own script averages over energy, so counts and shares are approximate.", "A shell's centre is the mean energy of the middle 80% of its filled states, over all its element's atoms, and its marks are the means around their 10% and 90% points. Its count includes its share of the bonds, so a formally empty shell has one too.", "What a shell has below the lowest energy that is counted, as in the 2s bands of N, O and F, is left out, so its count can be short.", "Energies are from the Fermi level, and states are counted down to −12 eV, or −17 for Ba 5p. A shell may have gaps between its marks, so its centre is a mean and needn't be a level. Weight in a distant band can pull a mark far out, and the centre too.", "Densities of states are of both spins, and are converged to about 5%, except beside narrow peaks and in dips. Those at the Fermi level are averaged over about 0.1 eV, so beside a steep edge they take in its tail.", "The rest of the states lies in shells that aren't named, such as most elements' outer s, or in no orbital, as between the atoms. Most metals' empty p shells aren't projected on, so their neighbours' counts and shares take in part of that weight.", "The empty d shell of Ba is projected on for the shares, and not for the counts.", "The d shell of Ba is wide enough to take in part of the neighbours' states, so its weight at the Fermi level can be too high.", "These states are calculated without spin–orbit coupling, which would split Ba 5p."], "structure": {"cell": {"a": 3.746, "b": 4.507, "c": 11.252}, "sites": [["Ba", "2a", 0, 0, 0], ["Zr", "4i", 0, 0, 0.3135], ["N", "2c", 0.5, 0.5, 0], ["N", "4j", 0.5, 0, 0.2131]], "relaxed_in": "r²SCAN", "starting_structure": "a calculated one from the Alexandria database"}, "values": {"filled_shells": {"Ba 5p": {"electrons_per_atom": 5.9, "centre_eV": -13.73, "lower_mark_eV": -15.0, "upper_mark_eV": -12.3}, "Zr 4d": {"electrons_per_atom": 2.3, "centre_eV": -4.12, "lower_mark_eV": -5.6, "upper_mark_eV": -0.7}, "N 2p": {"electrons_per_atom": 4.2, "centre_eV": -4.1, "lower_mark_eV": -5.5, "upper_mark_eV": -2.7}}, "states_at_the_fermi_level_per_eV_per_atom": 0.28, "mean_states_per_eV_per_atom_in_ranges_from_the_fermi_level": {"−1.5 to 0 eV": 0.11, "−0.3 to 0 eV": 0.35, "0 to 0.3 eV": 0.24, "0 to 1.5 eV": 0.39}, "shares_at_the_fermi_level_percent": {"Zr 4d": 59, "Ba 5d": 27, "N 2p": 10, "the rest": 4}, "states_at_the_fermi_level_per_eV_per_atom_of_its_element": {"Ba 5d": 0.45, "Zr 4d": 0.5, "N 2p": 0.057}}, "ground_state": {"method": "r²SCAN", "program": "our DFT code", "energy_above_hull_meV_per_atom": 46, "magnetic_order": "none"}, "notes_on_the_results": {"notes": ["Within 1.5 eV of the Fermi level the density of states, per eV and atom and averaged over about 0.1 eV, is highest (0.75) at +1.25 eV. Unaveraged, it is under 0.002, as in a gap or a very light band, from about −2.03 to −0.88 eV."]}, "run_times": {"this_property": ["Our DFT code, r²SCAN single point with density of states, 2 runs (6 atoms, 10×10×10 k-mesh, 19×19×19 k-mesh for the density of states): 15 to 21 s each on 16 vCPUs (AMD EPYC).", "Of these, the runs added for the analysis of the shells (methods run: r²SCAN) used 5.6 vCPU-minutes.", "Of these, the runs added for the analysis of the Fermi level (methods run: r²SCAN) used 4.0 vCPU-minutes.", "A calculation may also rest on runs that weren't added for it."]}}